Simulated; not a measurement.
{"formula": "Ba2In7Sn", "space_group": "P-4m2", "property": "relaxed structure and formation energy", "method": {"name": "r²SCAN", "program": "dft", "known_error": "On alloys and other crystals with few anions or none in our tests, it missed measured formation enthalpies by 0.05 eV per atom and volumes by 1.5% on average. Its competing phases and elements may have used any of our builds. Put on one zero, their energies agreed within 0.13 meV per atom in nine of ten, but about one magnetic run in fifty ended in another state."}, "notes": ["A learned potential took the relaxation's first steps, and DFT finished it. No distortion of lower symmetry was looked for, except any that an order of spins or orbitals brings, so the crystal may be unstable against one.", "The values with spin–orbit coupling rest on a further run, with no atom moved. All the others leave it out.", "The hull is built from a list of measured and predicted phases of these elements, in the same method. Most of those were relaxed by a learned potential and then loosely by DFT, which in a few left the potential's cell as it was.", "The states at the Fermi level are averaged over about 0.1 eV.", "A label such as In1 counts that element's sites, in the structure's order.", "The formation energy is relative to bcc Ba, tetragonal In and grey Sn.", "Our list of phases has no other structure of this formula, so none was compared.", "r²SCAN puts grey tin, the reference for Sn, about 0.1 eV per atom too far below white tin, the metal (against the real difference in Mehl et al., arXiv:2010.07168). So a metal's formation energy can be about 0.1 eV too high for each Sn atom, as our fit to measured intermetallics also finds, with a wide scatter. That changes its energy above the hull only where elemental Sn is a competing phase."], "structure": {"cell": {"a": 5.098, "c": 11.829}, "sites": [["Ba", "2g", 0, 0.5, 0.2504], ["In", "1a", 0, 0, 0], ["In", "1b", 0.5, 0.5, 0], ["In", "1c", 0.5, 0.5, 0.5], ["In", "2g", 0, 0.5, 0.6306], ["In", "2g", 0, 0.5, 0.8701], ["Sn", "1d", 0, 0, 0.5]], "relaxed_in": "r²SCAN", "before_relaxation": {"source": "a calculated one from the Alexandria database", "space_group": "P-4m2", "cell": {"a": 5.104, "c": 12.08}, "sites": [["Ba", "2g", 0, 0.5, 0.2473], ["In", "1a", 0, 0, 0], ["In", "1b", 0.5, 0.5, 0], ["In", "1c", 0.5, 0.5, 0.5], ["In", "2g", 0, 0.5, 0.6332], ["In", "2g", 0, 0.5, 0.8698], ["Sn", "1d", 0, 0, 0.5]]}}, "values": {"formation_energy_eV_per_atom": -0.494, "energy_above_hull_meV_per_atom": 7, "cohesive_energy_eV_per_atom": 2.91, "band_gap_eV": 0.0, "states_at_fermi_level_per_eV_per_atom": 0.27, "unenhanced_sommerfeld_coefficient_mJ_per_K2_per_mol_of_atoms": 0.64, "density_g_per_cm3": 6.46, "volume_Å3_per_atom": 30.75, "magnetic_order": "none", "formation_energy_with_spin_orbit_eV_per_atom": -0.499, "band_gap_with_spin_orbit_eV": 0.0, "states_at_fermi_level_with_spin_orbit_per_eV_per_atom": 0.27, "dimensions_of_bonding": 3, "is_polar": false, "nearest_neighbours_Å": {"In–In": 2.83, "In–Sn": 2.98, "Ba–In": 3.87}, "neighbours": {"Ba": "14 In at 3.87 to 3.91 Å and 2 Sn at 3.90 Å", "In1 and In2": "8 In (4 at 2.98 and 4 at 3.61 Å) and 4 Ba at 3.91 Å [distorted cuboctahedron]", "In3": "4 In at 2.98 Å, 4 Sn at 3.61 Å and 4 Ba at 3.90 Å [distorted cuboctahedron]", "In4": "3 In (1 at 2.83 and 2 at 2.98 Å), 2 Sn at 2.98 Å and 4 Ba at 3.87 Å", "In5": "5 In (1 at 2.83 and 4 at 2.98 Å) and 4 Ba at 3.88 Å", "Sn": "8 In (4 at 2.98 and 4 at 3.61 Å) and 4 Ba at 3.90 Å [distorted cuboctahedron]"}, "lowest_mixture_of_other_formulas": [{"formula": "BaIn4", "space_group": "I4/mmm", "share_of_atoms": 0.875, "formation_energy_eV_per_atom": -0.513, "structure_is_from": "the Materials Project"}, {"formula": "BaSn2", "space_group": "P-3m1", "share_of_atoms": 0.075, "formation_energy_eV_per_atom": -0.696, "structure_is_from": "the Materials Project"}, {"formula": "Sn", "share_of_atoms": 0.05}], "energy_above_that_mixture_meV_per_atom": 7}, "notes_on_the_results": {"notes": ["The relaxed crystal is itself among the listed phases, one from Alexandria.", "No moments survive from a start with parallel spins."]}, "run_times": {"relaxation_and_ground_state": ["The learned potential PET-MAD, first guess at the structure, which DFT may not use (10 atoms): 12 s on 4 vCPUs (Intel Xeon).", "r²SCAN single point, 4 runs (10 atoms): from 13 s (100 k-points, light settings) to 22 s (294 k-points) on 4 vCPUs (AMD EPYC), summing to 73 s.", "r²SCAN relaxation (10 atoms, 128 k-points, 5 steps): 8 s on 16 vCPUs (AMD EPYC).", "r²SCAN single point with band energies (10 atoms, 144 k-points, bands at 91 k-points): 15 s on 16 vCPUs (AMD EPYC).", "r²SCAN single point with density of states (10 atoms, 64 k-points, 512-point k-mesh for the density of states): 32 s on 4 vCPUs (AMD EPYC).", "r²SCAN+SOC single point with density of states (10 atoms, 64 k-points, 512-point k-mesh for the density of states): 34 s on 16 vCPUs (AMD EPYC).", "Together these used 23 vCPU-minutes."]}}